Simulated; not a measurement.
{"formula": "SrHg2O2Cl2", "space_group": "P2_1/c", "property": "lattice thermal conductivity", "of": {"temperature_K": 300}, "method": {"name": "the phonons' Boltzmann equation with three-phonon, four-phonon and isotope scattering, and wave-like tunnelling between branches, on forces from r²SCAN", "program": "The DFT code, phono3py 4.13 and FourPhonon 1.3, with our own scripts for the force constants", "known_error": "In our test of r²SCAN near 300 K on 44 crystals that are bonded in three dimensions, it lay typically 13% above single crystals' measured values and 50% above polycrystals', and one in ten was off by a factor of 2."}, "notes": ["The crystal is taken as perfectly ordered, and any mixing of its elements on one kind of site, as in a solid solution, would usually lower the conductivity, and greatly if their masses differ widely.", "The conductivity is a mean over directions, for the perfect lattice as it is at 0 K, whether or not that survives to this temperature.", "The force constants were fitted to the forces in 70 randomly displaced supercells, with Born charges found by perturbation theory with r²SCAN.", "The strongest bonds set the cubic forces' share, which says little of a loosely held atom.", "The carriers' medians are weighted by the heat that each mode carries, and that of the free path needn't be the product of the other two. These medians follow whichever modes still carry the heat, so more scattering can raise them.", "Branches are counted from the lowest at each wavevector.", "The phonons' mesh has 175 wavevectors, and a listed mode's share of the heat is that of all its equivalent wavevectors together. The modes nearest Γ also stand for the longer waves that the mesh misses, so their shares, and those of the lowest frequencies, depend on the mesh.", "Tunnelling between branches is in the conductivity, and is left out of the shares of the heat and of the medians.", "An element's sites are numbered in the order in which the structure lists them.", "Wavevectors q are in the reciprocal axes of the conventional cell.", "The values leave out spin–orbit coupling.", "The remaining notes are on the crystal's structure and ground state.", "The gap in r²SCAN is typically 20 to 30% too narrow, by our tests."], "values": {"conductivity_W_per_m_K": 1.1, "conductivity_by_axis_W_per_m_K": {"a": 1.1, "b": 1.1, "c": 1.0}, "principal_conductivities_W_per_m_K": [0.95, 1.1, 1.1], "isotopically_pure_conductivity_W_per_m_K": 1.1, "conductivity_in_100_nm_grains_W_per_m_K": 0.84, "conductivity_by_axis_within_one_100_nm_grain_W_per_m_K": {"a": 0.91, "b": 0.88, "c": 0.81}, "frequency_below_which_heat_is_carried_in_100_nm_grains_cm-1": {"50%": 29, "90%": 106}, "percent_of_heat_by_the_lowest_three_branches_in_100_nm_grains": 68, "lattice_thermal_diffusivity_mm2_per_s": 0.59, "isochoric_heat_capacity_MJ_per_m3_K": 1.81, "heat_carriers": {"median_free_path_nm": 23, "median_speed_km_per_s": 1.5, "median_lifetime_ps": 14, "percent_of_heat_capacity_that_carries_half_the_heat": 0.6}, "frequency_below_which_heat_is_carried_cm-1": {"50%": 26, "90%": 88}, "percent_of_heat_by_frequency_cm-1": {"0 to 20": 32, "20 to 40": 46, "40 to 60": 9, "60 to 80": 2, "80 to 100": 3, "100 to 120": 2, "120 to 140": 1, "140 to 160": 1, "over 160": 5}, "percent_of_heat_by_branch": {"1": 30, "2": 26, "3": 20, "4": 3, "5": 3, "6": 1, "7 to 84": 17}, "modes_that_carry_the_most_heat": [{"branch": 3, "at": "q = (0, 1/7, 0)", "equivalent_wavevectors": 2, "frequency_cm-1": 21, "speed_km_per_s": 2.9, "lifetime_ps": 30, "percent_of_heat": 4.1}, {"branch": 3, "at": "q = (0, 0, 1/5)", "equivalent_wavevectors": 2, "frequency_cm-1": 20, "speed_km_per_s": 2.7, "lifetime_ps": 26, "percent_of_heat": 3.0}, {"branch": 3, "at": "q = (0, 1/7, 1/5)", "equivalent_wavevectors": 4, "frequency_cm-1": 29, "speed_km_per_s": 2.6, "lifetime_ps": 14, "percent_of_heat": 2.7}, {"branch": 3, "at": "q = (1/5, 0, −1/5)", "equivalent_wavevectors": 2, "frequency_cm-1": 26, "speed_km_per_s": 3.0, "lifetime_ps": 16, "percent_of_heat": 2.7}, {"branch": 1, "at": "q = (0, 1/7, 1/5)", "equivalent_wavevectors": 4, "frequency_cm-1": 14, "speed_km_per_s": 1.5, "lifetime_ps": 44, "percent_of_heat": 2.6}, {"branch": 1, "at": "q = (0, 1/7, 0)", "equivalent_wavevectors": 2, "frequency_cm-1": 12, "speed_km_per_s": 1.7, "lifetime_ps": 57, "percent_of_heat": 2.6}, {"branch": 1, "at": "q = (1/5, 1/7, −1/5)", "equivalent_wavevectors": 4, "frequency_cm-1": 16, "speed_km_per_s": 1.6, "lifetime_ps": 32, "percent_of_heat": 2.4}, {"branch": 2, "at": "q = (0, 0, 1/5)", "equivalent_wavevectors": 2, "frequency_cm-1": 12, "speed_km_per_s": 1.7, "lifetime_ps": 52, "percent_of_heat": 2.3}], "heat_capacity_weighted_anharmonic_linewidth_percent_of_frequency": 3.1, "cubic_forces_at_classical_thermal_displacements_percent_of_harmonic": 19, "four_phonon_percent_of_heat_carrying_phonons_scattering": 10, "tunnelling_percent_of_conductivity": 18}, "structure": {"cell": {"a": 8.297, "b": 7.103, "c": 11.597, "beta": 122.32}, "sites": [["Sr", "4e", 0.1523, 0.1236, 0.3752], ["Hg", "4e", 0.233, 0.5629, 0.6051], ["Hg", "4e", 0.397, 0.6696, 0.3658], ["O", "4e", 0.1522, 0.6827, 0.7288], ["O", "4e", 0.3266, 0.0767, 0.9972], ["Cl", "4e", 0.0924, 0.1777, 0.6273], ["Cl", "4e", 0.4572, 0.6024, 0.1137]], "relaxed_in": "r²SCAN", "starting_structure": "a calculated one from the Materials Project"}, "ground_state": {"method": "r²SCAN", "program": "dft", "energy_above_hull_meV_per_atom": 0, "magnetic_order": "none"}, "notes_on_the_results": {"notes": ["The direction of the lowest principal value lies 7° from the normal to a and b.", "The conductivity would be 9% higher without four-phonon scattering, and unchanged in the relaxation-time approximation.", "Our own correction for the longest sound waves, which phono3py's mesh samples poorly, gives 15% of the conductivity.", "The grains' walls are taken to scatter every phonon. The conductivity in grains includes 0.19 W/(m K) of tunnelling, which was calculated again with the walls' scattering added to the modes' widths. The values by axis within one grain include tunnelling.", "Tunnelling isn't calculated again for the mean values without four-phonon scattering and with one isotope of each element, but is held at 0.19 W/(m K).", "By the fitted force constants, the lowest optical mode at Γ is 40 cm⁻¹, with 80% of its kinetic energy on Hg (42% on Hg1 and 38% on Hg2) and 12% on Cl; and the lowest mode of the waves that double the cell, at q = (0, 0, 1/2), is 27 cm⁻¹, with 76% of its kinetic energy on Hg (41% on Hg2 and 36% on Hg1) and 11% on Sr. Under 40 cm⁻¹ the fit can be off by tens of cm⁻¹, and can hide a weak instability. A mode can be low because its atoms are heavy, so these shares needn't show which atom is held most loosely.", "A separate calculation of its harmonic spectrum, by frozen waves, found no imaginary mode at its own wavevectors."]}, "run_times": {"this_property": ["Drawing of randomly displaced supercells: 3 s on 4 vCPUs (AMD EPYC).", "r²SCAN single point, 74 runs: from 7 s (84 atoms, 2 k-points) to 2.1 min (140 atoms, 4 k-points) on 16 vCPUs, summing to 39 min.", "r²SCAN DFPT permittivity and Born charges with their ground state (28 atoms, 36 k-points, further k-points of its own for the field's response): 58 s on 16 vCPUs (AMD EPYC 9R45).", "phono3py and FourPhonon, phonon Boltzmann transport with three-phonon scattering and randomly sampled four-phonon processes, after a fit of force constants to given forces (28 atoms, 175 three-phonon q-points): 8.6 min on 16 vCPUs (AMD EPYC).", "Together these used 13 vCPU-hours."]}}